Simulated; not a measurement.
{"formula": "Zr5Sn2C3", "space_group": "R-3m", "property": "optical response and colour of a metal", "method": {"name": "r²SCAN", "program": "dft", "known_error": "In our tests on 21 metals, its reflectance near 633 nm missed the measured one by 4 percentage points in the median, but by 19 to 28 in copper, TiN and AuAl₂, and in an earlier test by 38 in VN."}, "notes": ["The spectrum is that of independent particles, without local fields or spin–orbit coupling. The free electrons' damping isn't calculated, but taken as 0.1 eV. The transitions between bands are smeared by 0.1 eV, and their lifetimes, which would smooth peaks and dips, are left out.", "A reflectance is a flat surface's at normal incidence, and the colour is that of its mirror reflection in daylight. They and ε are means over polarisations. The film is free-standing and has that mean ε, and the sunlight is AM1.5G. The sphere is far smaller than the wavelength, and a value for a range is a mean over photon energy.", "The lowest plasmon is taken as the first energy at which ε₁ rises through zero with an ε₂ under 2, or under 5 if that zero is sharp. The strongest peak of energy loss can lie far higher. Over 8 eV ε₁ often grazes zero, so the plasmon can be many eV wide, and another zero could have counted. Its energy hasn't been tested against measurement."], "values": {"unscreened_plasma_energy_of_free_electrons_eV": 4.36, "least_unscreened_plasma_energy_over_polarisations_eV": 2.75, "polarisation_of_plasmon_and_onset": "across c", "lowest_plasmon_eV": 16.64, "interband_onset_eV": null, "reflectance_percent": {"450 nm": 46, "550 nm": 51, "633 nm": 49, "650 nm": 49}, "permittivity_at_633_nm": {"ε1": 3.7, "ε2": 18}, "interband_ε2": {"0.5 eV": 39, "0.75 eV": 28, "1 eV": 25, "1.25 eV": 22, "1.5 eV": 19, "2 eV": 18, "3 eV": 14, "5 eV": 11}, "colour_CIELAB": {"L*": 76, "a*": -2, "b*": 4, "C*": 4}, "sunlight_absorbed_by_an_opaque_piece_percent": 46, "daylight_through_a_10_nm_film_percent": 26, "width_of_hyperbolic_range_eV": 0.0, "absorption_of_a_small_sphere_in_water_um2_per_um3": {"400 to 700 nm": 14, "700 to 1350 nm": 6.3}, "mean_interband_ε2_from_800_to_2500_nm": 26}, "structure": {"cell": {"a": 3.376, "c": 51.924}, "sites": [["Zr", "3a", 0, 0, 0], ["Zr", "6c", 0, 0, 0.1905], ["Zr", "6c", 0, 0, 0.2838], ["Sn", "6c", 0, 0, 0.0961], ["C", "3b", 0, 0, 0.5], ["C", "6c", 0, 0, 0.3603]], "relaxed_in": "r²SCAN", "starting_structure": "a calculated one, made by putting other elements into a structure from the Materials Project or the Crystallography Open Database and relaxing it with the learned potential PET-OMat"}, "ground_state": {"method": "r²SCAN", "program": "dft", "energy_above_hull_meV_per_atom": 0, "magnetic_order": "none"}, "notes_on_the_results": {"notes": ["The free electrons' plasma energy is 4.36 eV (5.0 across c and 2.7 along c). The plasmon is given for light polarised across c, where the crystal conducts best. That polarisation's ε₁ first rises through zero at 1.53 eV, but with an ε₂ of 21 that is too damped to count as a plasmon. The lowest zero that is sharp, or has little loss, is the plasmon at 16.64 eV.", "For light polarised across c, the ε₂ of the transitions between bands is already over 1 at 0.3 eV, the lowest energy that is looked at, so no onset is given. A clear window, in which it stays under 1 just above the plasmon, is looked for only where the plasmon lies under 5 eV.", "At 633 nm, by axis, ε is 1.2 + 20i across c and 8.8 + 13i along c. Depending on the polarisation, it reflects 53% across c and 41% along c, a contrast of 12 points.", "The absorption of a small sphere of it in water has no strong, clear peak between 0.5 and 5 eV, but rises to 49 μm² per μm³ by 5 eV. The sphere's plasmon needs ε₁ near −3.5 and a small ε₂.", "From 3.88 eV to 5.07 eV, ε₁ is negative for one polarisation and positive for another, and that is the widest of several such stretches. But to count as hyperbolic it has to be larger in size than ε₂ in both, and no such range is 0.05 eV wide. Within that stretch it comes nearest at 4.32 eV, where ε is −2.1 + 11i across c and 5.7 + 11i along c."]}, "run_times": {"this_property": ["r²SCAN single point with independent-particle optics (10 atoms, 338 k-points, 76 empty bands): 13 min on 4 vCPUs (AMD EPYC)."]}}